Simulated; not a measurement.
{"formula": "Th2Ge", "space_group": "I4/mcm", "property": "surface energy and work function", "of": {"face": "(1 1 0)", "terminations": ["Th, with 2 Ge at 0.91 Å beneath it as cut", "2 Th, with Th at 1.72 Å beneath it as cut"]}, "method": {"name": "r²SCAN on a slab", "program": "dft", "known_error": "In our r²SCAN tests, work functions were 0.2 eV too low on average and up to 0.7 (37 faces of 16 crystals), and five elements' mean surface energies within 21% of measurement; compounds' are untested."}, "notes": ["The surface stress is rough: in our test on one face of a metal, it went from 0.8 to 1.9 N/m with the mesh and the thickness.", "The cut breaks 28.2 Th–Th (3.44 to 3.93 Å) and 12.5 Th–Ge (3.17 Å) bonds per nm², for the two new faces together.", "The slab's two sides differ, so its energy and stress are their means, and any pair of numbers is in the order of the terminations.", "The slab is bare and stoichiometric. A learned potential (PET-OMat) chose its cut and starting positions, from which r²SCAN relaxed it, with its middle held. A reconstruction may have been missed, and no other thickness was tried.", "The values leave out spin–orbit coupling."], "values": {"mean_surface_energy_J_per_m2": 1.45, "work_function_eV": [2.89, 2.69], "mean_tensile_surface_stress_averaged_over_directions_N_per_m": 1.7, "outer_atoms_move_out_from_slab_middle_A": [{"Th": -0.15}, {"Th": -0.16}]}, "structure": {"cell": {"a": 7.429, "c": 6.084}, "sites": [["Th", "8h", 0.1636, 0.6636, 0], ["Ge", "4a", 0, 0, 0.25]], "relaxed_in": "r²SCAN", "starting_structure": "a calculated one from the Materials Project", "slab": {"atoms": 18, "thickness_A": 15.8, "surface_cell": {"a": 6.07, "b": 6.07, "gamma": 119.9}}}, "ground_state": {"method": "r²SCAN", "program": "dft", "energy_above_hull_meV_per_atom": 0, "magnetic_order": "none"}, "run_times": {"this_property": ["The learned potential PET-OMat, first guess at the structure, which DFT may not use (6 atoms): 11 s on 4 vCPUs (AMD EPYC).", "The learned potential PET-OMat, screening and relaxations of candidate slabs, 4 runs (at most 112 atoms): from 26 s (1 face) to 1.9 min (13 faces) on 16 vCPUs (AMD EPYC), summing to 3.5 min.", "r²SCAN relaxation in a fixed cell, 2 runs (18 atoms, 36 k-points, cell with vacuum): 80 s (5 steps) and 2.8 min (6 steps) on 4 vCPUs (Intel Xeon).", "r²SCAN single point (18 atoms, 81 k-points, cell with vacuum): 22 s on 16 vCPUs (AMD EPYC).", "r²SCAN single point, 2 runs (6 atoms): 22 s (1,053 k-points) and 24 s (1,134 k-points) on 4 vCPUs (AMD EPYC 9R45).", "r²SCAN single point (18 atoms, 81 k-points, cell with vacuum): 4 s on one H100 GPU.", "r²SCAN relaxation in a fixed cell (24 atoms, 30 k-points, cell with vacuum, 4 steps): 32 s on 16 vCPUs (AMD EPYC).", "r²SCAN single point (24 atoms, 72 k-points, cell with vacuum): 37 s on 16 vCPUs (AMD EPYC).", "r²SCAN single point (6 atoms, 1,296 k-points): 41 s on 4 vCPUs (AMD EPYC).", "Together these used 1.7 vCPU-hours and 4 s of an H100.", "These runs were for 3 cuts of its faces together."]}}